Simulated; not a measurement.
{"formula": "ZnSn0.5Ge0.5As2", "space_group": "I-42d", "property": "random alloy", "of": {"alloy": "ZnSn1-xGexAs2", "x": 0.5}, "method": {"name": "r²SCAN+rVV10 on a special quasirandom cell of 96 atoms, at 0 K and without the entropy of mixing; the gap is HSE06's without spin–orbit coupling, self-consistent on one k-point, plus what a dense mesh adds in the end members, and with degenerate band edges averaged", "program": "The DFT code, and icet 4.0 for the arrangement", "known_error": "In our tests on 14 alloys of tetrahedral semiconductors, the gap (with spin–orbit coupling, where that was calculated) was on average 0.2 eV narrower than the measured one (mostly at low temperature); outside the nitrides the bowing was on average 0.1 eV off, and usually too small; and six alloys' interaction parameters lay on average 0.03 eV from those fitted to phase diagrams, usually above."}, "notes": ["The gap with spin–orbit coupling is HSE06's, less the 0.09 eV that the coupling takes from the end members' gaps in r²SCAN+rVV10, in proportion.", "The distances are means over each shared site's 4 nearest atoms.", "The formation energy is relative to hcp Zn, diamond Ge, grey Sn and grey As.", "Coordinates of k are in the reciprocal axes of the conventional cell."], "values": {"band_gap_eV": 0.88, "band_gap_with_spin_orbit_eV": 0.79, "gap_type": "direct", "valence_top_at": "Γ", "conduction_bottom_at": "Γ", "gaps_to_the_conduction_edge_at_other_points_eV": {"zone-boundary point k = (0.5, 0.5, 0)": 1.28}, "bowing_at_this_x_eV": 0.23, "end_members_gaps_in_this_structure_eV": {"ZnSnAs2": 0.76, "ZnGeAs2": 1.12}, "mixing_energy_meV_per_atom": 6.9, "interaction_parameter_eV_per_shared_site": 0.11, "formation_energy_eV_per_atom": -0.225, "density_g_per_cm3": 5.47, "volume_Å3_per_atom": 23.6, "volume_above_vegards_law_percent": 0.1, "mean_nearest_neighbour_distances_Å": {"Sn–As": 2.6, "Ge–As": 2.45}}, "structure": {"cell": {"a": 5.742, "c": 11.451}, "sites": [["Zn", "4a", 0, 0, 0], [{"Sn": 0.5, "Ge": 0.5}, "4b", 0, 0, 0.5], ["As", "8d", 0.2382, 0.25, 0.125]], "relaxed_in": "r²SCAN+rVV10", "starting_structure": "one between the relaxed ZnSnAs2 and ZnGeAs2, both begun in the structure of ZnSnAs2, which is a measured one from the Crystallography Open Database"}, "ground_state": {"method": "r²SCAN+rVV10", "program": "dft", "energy_above_hull_meV_per_atom": 7}, "notes_on_the_results": {"notes": ["The structure is the supercell's average, in ZnSnAs2's symmetry, and the atoms lie up to 0.17 Å from its sites. A learned potential took the relaxation's first steps, and DFT finished it."]}, "run_times": {"this_property": ["r²SCAN+rVV10 single point, 6 runs (8 atoms): from 6 s (75 k-points) to 12 s (75 k-points, spin-polarised) on 4 vCPUs (AMD EPYC), summing to 54 s.", "r²SCAN+rVV10 relaxation (8 atoms, 5×5×5 k-mesh, 5 steps): 11 s on 4 vCPUs (AMD EPYC).", "r²SCAN+rVV10 single point with band energies, 2 runs (8 atoms, 147 k-points): 7 s (bands at 3 k-points) and 15 s (bands at 70 k-points) on 4 vCPUs (AMD EPYC).", "r²SCAN+rVV10+SOC single point with band energies, 2 runs (8 atoms, 75 k-points): 11 s (bands at 8 k-points) and 13 s (with a search for the band edges over many further k-points) on 16 vCPUs (AMD EPYC).", "The learned potential PET-MAD, first guess at the structure, which DFT may not use (8 atoms): 8 s on 4 vCPUs (AMD EPYC).", "r²SCAN+rVV10 single point, 5 runs (8 atoms): from 12 s (75 k-points, spin-polarised) to 14 s (96 k-points) on 4 vCPUs (AMD EPYC), summing to 64 s.", "r²SCAN+rVV10 relaxation (8 atoms, 5×5×5 k-mesh, 5 steps): 15 s on 4 vCPUs (AMD EPYC).", "r²SCAN+rVV10 relaxation (96 atoms, 2×2×2 k-mesh, 5 steps): 2.0 min on 16 vCPUs (AMD EPYC).", "r²SCAN+rVV10 single point with band energies, 4 runs (8 atoms): from 8 s (12 k-points, bands at 4 k-points) to 12 s (147 k-points, bands at 70 k-points) on 4 vCPUs (AMD EPYC), summing to 38 s.", "r²SCAN+rVV10 single point with band energies (96 atoms, 1 k-point, bands at 3 k-points): 34 s on 16 vCPUs (AMD EPYC).", "The learned potential PET-MAD, relaxations of the shaken end members, with the choice of their supercell (96 atoms): 27 s on 4 vCPUs (Intel Xeon).", "HSE06 single point with band energies, 4 runs (8 atoms, bands at 4 k-points): from 18 s (12 k-points) to 25 s (75 k-points) on 16 vCPUs (AMD EPYC), summing to 87 s.", "icet and the learned potential PET-MAD, search for a special quasirandom structure, and its relaxation to start DFT from (96 atoms): 78 s on 4 vCPUs (AMD EPYC).", "r²SCAN+rVV10+SOC single point with band energies, 2 runs (8 atoms, 12 k-points, bands at 4 k-points): 19 to 20 s each on 4 vCPUs (AMD EPYC).", "HSE06 single point with unfolded bands (96 atoms, 1 k-point, bands at 2 k-points): 26 min on 32 vCPUs (AMD EPYC).", "Together these used 15 vCPU-hours.", "Of these, the runs added for a random alloy's supercell (methods run: r²SCAN+rVV10, a learned potential, HSE06, r²SCAN+rVV10+SOC) used 15 vCPU-hours.", "A calculation may also rest on runs that weren't added for it.", "Its runs, timed or not, include those on its pure end members."]}}